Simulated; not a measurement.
{"formula": "SnO2", "crystal": "SnO2", "space_group": "P4_2/mnm", "property": "how much a point defect lowers the lattice thermal conductivity", "of": {"defect": "As on Sn's site", "site": "2a (0, 0, 0)", "charge": 1, "unpaired_electrons": 0, "guest's_distance_from_that_site_in_r²SCAN_Å": 0.0, "masses_amu": {"As": 74.9, "Sn": 118.7}, "1e20_per_cm3_as_percent_of_the_atoms": 0.12}, "series": ["Defects on Sn's site in SnO2, at a charge of +1, as scatterers of heat", "As on Sn's site in SnO2, at each charge, as a scatterer of heat", "As on Sn's site in different crystals, at a charge of +1, as a scatterer of heat"], "method": {"programs": "VASP 6.6.1 for the forces, phono3py 4.13 for three-phonon scattering and the Boltzmann equation, FourPhonon 1.3 for four-phonon scattering, and our own scripts for the sum over the three lowest branches, isotope scattering (by Tamura's formula), relaxations, force constants and T-matrix", "steps": ["The defect's spin and starting structure were taken from a separate search of ours in VASP, among several structures. By that search's energies in r²SCAN, set against HSE06's band edges, this is its stable charge for Fermi levels from 0 to 2.83 eV above the valence-band top, in a gap of 2.85 eV.", "It was relaxed in r²SCAN in supercells of 72 and 192 sites, and from r²SCAN's structure in HSE06 and in PBEsol in 72, each at that method's own lattice constants, in a uniform background charge. Its distances and stretching constants are given for the large supercell in r²SCAN, and for the small one in the other two.", "In each of those, force constants were calculated for the guest and its first neighbours, and for any far-moved or spin-bearing atoms and their neighbours, by moves of ±0.02 Å, with symmetry used for equivalent atoms. In r²SCAN's small supercell that was done for the nearest 9 atoms, out to about the second neighbours, and every method takes the outer ones' part from there. HSE06 and PBEsol take the change from the small supercell to the large one from r²SCAN. Further out, to about 9 Å, the change in the force constants comes from the defect's strain and the pure crystal's third-order constants.", "Each phonon's rate of scattering is the T-matrix's, which holds to all orders for one defect in an endless crystal (after Mingo and others, 2010). It's averaged over the defect's orientations, multiplied by the concentration, and added to the phonon's other rates. A rate that is given for a frequency is a weighted mean over the phonons within about 12% of it, each scaled to it as the fourth power (or within about 20% and as the square, for the pure crystal's). So near a sharp resonance it can be far from the rate at that very frequency. Mass and bonds interfere, so their separate parts don't add up to the whole. A resonance here is a frequency at which one scattering channel's phase shift rises through an odd multiple of π/2, where that channel scatters as strongly as it can. It may be sharp or very broad, and is counted only if the shift goes on by at least 0.1π before it falls back. The shifts are found with the crystal's spectrum smoothed over about 0.2% of its highest frequency, so a resonance that needs a sharper feature of that spectrum, such as a flat band's edge, isn't counted. In 200 tests on coarser grids of frequencies and wavevectors, 96% gave the same result within 3%. In the others the lowest resonance moved by up to 60%, or was found on only one grid.", "The pure crystal was relaxed in each method, at 0 K and with no thermal expansion. HSE06's was relaxed in r²SCAN with the hybrid's change in the forces and stress added, as found in a supercell of 72 atoms.", "Its harmonic force constants come from moving each atom by ±0.02 Å, in r²SCAN in a supercell of 192 atoms. HSE06's and PBEsol's are those, plus the method's own difference from r²SCAN in 72 atoms. Each supercell has one k-point, away from Γ, and a cutoff of 420 eV. The dipoles' long-range part has VASP's Born charges in PBEsol, and the electronic permittivity in r²SCAN from our DFT code. It's multiplied by 1.06 in HSE06 and 0.89 in PBEsol, as fitted to their distant force constants.", "Its third- and fourth-order constants were fitted to the forces in small, randomly shaken supercells, in r²SCAN and in PBEsol. HSE06 has no fit of its own. It takes r²SCAN's, with the third order multiplied by 1.00, the ratio of the two methods' cubic forces in one shaken supercell.", "The conductivity is the lattice's alone, with three-phonon, four-phonon and natural isotope scattering, and is a mean over directions unless one is named. Relaxation times were summed over a mesh of 7,225 wavevectors, except in the three lowest branches, which our own script summed over 6,000 distinct ones that crowd towards Γ. There the three- and four-phonon rates are interpolated, with the three-phonon ones near Γ calculated on meshes two and four times as fine. For longer waves than were calculated, both are taken to fall as the square of the frequency. What the full solution of the Boltzmann equation adds to the relaxation times' result was taken from a mesh of 1,053 wavevectors, and the tunnelling between branches was added."], "known_error": "This method missed our pass mark against measurements at 300 K. For 11 impurities that give few free carriers, r²SCAN's added thermal resistivity is typically off by a factor of 1.6, either way, where the mark was 1.5. The worst three are off by 2.5 to 3, and the conductivity itself typically by 22%. Of 21 pairs of their samples that differ clearly, 15 are in the right order. A twelfth impurity gave no result. No oxide is in that check. It's much worse for dopants that give free carriers. For five in Si, 3C-SiC and GaN, the measured added resistivity is typically four times r²SCAN's, and can be far more, probably because the carriers' own scattering is left out. So these values aren't those of a crystal with that many free carriers. The change in the force constants is cut off beyond the nearest atoms, in every method alike. Against r²SCAN's own forces for a frozen sound wave, on ten dopants, that put the bonds' part of the scattering off by about 10% in the middle of the acoustic band, and by a typical factor of 1.5 (2.7 at worst) at the lowest frequencies tested, either way. Against published calculations of 12 defects, r²SCAN's added resistivity is within 40% for nine. For three shallow dopants it's about two to four times smaller than theirs, which we haven't explained."}, "results": {"r²SCAN": {"mean_conductivity_at_300_K_without_free_carriers_W_per_m_K": {"pure": 47.4, "1e17 per cm³": 47.4, "1e18 per cm³": 47.3, "1e19 per cm³": 46.5, "1e20 per cm³": 40.6, "1e21 per cm³": 24.1}, "defects_per_cm3_that_lower_it_by": {"a tenth": 6.3e+19, "half": "over 1e21"}, "with_1e20_defects_per_cm3": {"fall_at_300_K_percent": 14, "added_thermal_resistivity_at_300_K_m_K_per_kW": 3.5, "conductivity_at_300_K_with_part_of_the_scattering_W_per_m_K": {"the change of mass alone": 44.7, "the change of the bonds alone": 41.7}, "other_conductivities_W_per_m_K": {"across c, at 300 K": {"pure": 41.5, "with_defects": 35.9}, "along c, at 300 K": {"pure": 59.2, "with_defects": 50.0}, "at 200 K": {"pure": 80.8, "with_defects": 63.8}, "at 400 K": {"pure": 33.2, "with_defects": 29.7}, "at 600 K": {"pure": 20.8, "with_defects": 19.3}, "with boundaries that limit free paths to 20 nm, at 300 K": {"pure": 12.1, "with_defects": 10.7}, "with boundaries that limit free paths to 100 nm, at 300 K": {"pure": 23.9, "with_defects": 20.1}, "with boundaries that limit free paths to 1000 nm, at 300 K": {"pure": 37.8, "with_defects": 31.6}}, "below_which_half_of_the_heat_is_carried_by_relaxation_times_at_300_K": {"frequency_THz": {"pure": 3.1}, "free_path_nm": {"pure": 80}}, "mean_scattering_rates_of_phonons_at_300_K_per_ns": {"1.5 THz": {"by_the_defects": 0.36, "by_their_mass_alone": 0.11, "by_their_bonds_alone": 0.22, "in_the_pure_crystal": 15}, "2 THz": {"by_the_defects": 1.3, "by_their_mass_alone": 0.38, "by_their_bonds_alone": 0.79, "in_the_pure_crystal": 26}, "3 THz": {"by_the_defects": 14, "by_their_mass_alone": 2.7, "by_their_bonds_alone": 12, "in_the_pure_crystal": 52}, "4 THz": {"by_the_defects": 39, "by_their_mass_alone": 15, "by_their_bonds_alone": 31, "in_the_pure_crystal": 90}, "6 THz": {"by_the_defects": 66, "by_their_mass_alone": 26, "by_their_bonds_alone": 50, "in_the_pure_crystal": 170}, "8 THz": {"by_the_defects": 98, "by_their_mass_alone": 19, "by_their_bonds_alone": 95, "in_the_pure_crystal": 230}}}, "lowest_resonance": {"frequency_THz": 4.8}, "the_guest's_neighbours": [{"to": "4 O", "distance_Å": 1.88, "stretching_constant_eV_per_Å2": 4.6}, {"to": "2 O", "stretching_constant_eV_per_Å2": 3.0}], "Sn's_neighbours_in_the_pure_crystal": [{"to": "6 O", "distance_Å": 2.07, "stretching_constant_eV_per_Å2": 7.8}], "principal_stiffnesses_against_moving_that_atom_alone_eV_per_Å2": {"As": [22.7, 24.7, 32.8], "Sn in the pure crystal": [20.3, 25.1, 33.6]}}, "HSE06": {"mean_conductivity_at_300_K_without_free_carriers_W_per_m_K": {"pure": 47.9, "1e17 per cm³": 47.9, "1e18 per cm³": 47.8, "1e19 per cm³": 47.0, "1e20 per cm³": 41.1, "1e21 per cm³": 24.3}, "defects_per_cm3_that_lower_it_by": {"a tenth": 6.3e+19, "half": "over 1e21"}, "with_1e20_defects_per_cm3": {"fall_at_300_K_percent": 14, "added_thermal_resistivity_at_300_K_m_K_per_kW": 3.5, "conductivity_at_300_K_with_part_of_the_scattering_W_per_m_K": {"the change of mass alone": 45.3, "the change of the bonds alone": 42.3}, "other_conductivities_W_per_m_K": {"across c, at 300 K": {"pure": 41.7, "with_defects": 36.1}, "along c, at 300 K": {"pure": 60.4, "with_defects": 51.1}, "at 200 K": {"pure": 82.1, "with_defects": 64.7}, "at 400 K": {"pure": 33.6, "with_defects": 30.1}, "at 600 K": {"pure": 21.0, "with_defects": 19.6}, "with boundaries that limit free paths to 20 nm, at 300 K": {"pure": 12.4, "with_defects": 10.9}, "with boundaries that limit free paths to 100 nm, at 300 K": {"pure": 24.1, "with_defects": 20.3}, "with boundaries that limit free paths to 1000 nm, at 300 K": {"pure": 38.1, "with_defects": 31.9}}, "below_which_half_of_the_heat_is_carried_by_relaxation_times_at_300_K": {"frequency_THz": {"pure": 3.1}, "free_path_nm": {"pure": 83}}, "mean_scattering_rates_of_phonons_at_300_K_per_ns": {"1.5 THz": {"by_the_defects": 0.36, "by_their_mass_alone": 0.11, "by_their_bonds_alone": 0.22, "in_the_pure_crystal": 14}, "2 THz": {"by_the_defects": 1.3, "by_their_mass_alone": 0.37, "by_their_bonds_alone": 0.8, "in_the_pure_crystal": 25}, "3 THz": {"by_the_defects": 14, "by_their_mass_alone": 2.6, "by_their_bonds_alone": 11, "in_the_pure_crystal": 51}, "4 THz": {"by_the_defects": 41, "by_their_mass_alone": 15, "by_their_bonds_alone": 33, "in_the_pure_crystal": 90}, "6 THz": {"by_the_defects": 69, "by_their_mass_alone": 26, "by_their_bonds_alone": 49, "in_the_pure_crystal": 170}, "8 THz": {"by_the_defects": 92, "by_their_mass_alone": 17, "by_their_bonds_alone": 88, "in_the_pure_crystal": 220}}}, "lowest_resonance": {"frequency_THz": 4.7}, "the_guest's_neighbours": [{"to": "4 O", "distance_Å": 1.87, "stretching_constant_eV_per_Å2": 4.9}, {"to": "2 O", "stretching_constant_eV_per_Å2": 3.3}], "Sn's_neighbours_in_the_pure_crystal": [{"to": "6 O", "distance_Å": 2.06, "stretching_constant_eV_per_Å2": 7.6}], "principal_stiffnesses_against_moving_that_atom_alone_eV_per_Å2": {"As": [24.3, 26.7, 35.5], "Sn in the pure crystal": [20.4, 24.5, 33.9]}}, "PBEsol": {"mean_conductivity_at_300_K_without_free_carriers_W_per_m_K": {"pure": 38.6, "1e17 per cm³": 38.6, "1e18 per cm³": 38.5, "1e19 per cm³": 37.9, "1e20 per cm³": 33.3, "1e21 per cm³": 20.0}, "defects_per_cm3_that_lower_it_by": {"a tenth": 6.6e+19, "half": "over 1e21"}, "with_1e20_defects_per_cm3": {"fall_at_300_K_percent": 14, "added_thermal_resistivity_at_300_K_m_K_per_kW": 4.2, "conductivity_at_300_K_with_part_of_the_scattering_W_per_m_K": {"the change of mass alone": 36.6, "the change of the bonds alone": 34.2}, "other_conductivities_W_per_m_K": {"across c, at 300 K": {"pure": 33.7, "with_defects": 29.4}, "along c, at 300 K": {"pure": 48.3, "with_defects": 41.1}, "at 200 K": {"pure": 65.4, "with_defects": 51.9}, "at 400 K": {"pure": 27.1, "with_defects": 24.3}, "at 600 K": {"pure": 16.9, "with_defects": 15.8}, "with boundaries that limit free paths to 20 nm, at 300 K": {"pure": 10.9, "with_defects": 9.7}, "with boundaries that limit free paths to 100 nm, at 300 K": {"pure": 20.7, "with_defects": 17.5}, "with boundaries that limit free paths to 1000 nm, at 300 K": {"pure": 31.4, "with_defects": 26.4}}, "below_which_half_of_the_heat_is_carried_by_relaxation_times_at_300_K": {"frequency_THz": {"pure": 3.0}, "free_path_nm": {"pure": 68}}, "mean_scattering_rates_of_phonons_at_300_K_per_ns": {"1.5 THz": {"by_the_defects": 0.45, "by_their_mass_alone": 0.13, "by_their_bonds_alone": 0.29, "in_the_pure_crystal": 19}, "2 THz": {"by_the_defects": 1.7, "by_their_mass_alone": 0.47, "by_their_bonds_alone": 1.1, "in_the_pure_crystal": 33}, "3 THz": {"by_the_defects": 25, "by_their_mass_alone": 4.3, "by_their_bonds_alone": 22, "in_the_pure_crystal": 65}, "4 THz": {"by_the_defects": 35, "by_their_mass_alone": 16, "by_their_bonds_alone": 25, "in_the_pure_crystal": 110}, "6 THz": {"by_the_defects": 56, "by_their_mass_alone": 16, "by_their_bonds_alone": 46, "in_the_pure_crystal": 170}, "8 THz": {"by_the_defects": 110, "by_their_mass_alone": 26, "by_their_bonds_alone": 96, "in_the_pure_crystal": 310}}}, "lowest_resonance": {"frequency_THz": 4.5}, "the_guest's_neighbours": [{"to": "4 O"}, {"to": "2 O", "distance_Å": 1.91, "stretching_constant_eV_per_Å2": 3.1}], "Sn's_neighbours_in_the_pure_crystal": [{"to": "6 O", "distance_Å": 2.07, "stretching_constant_eV_per_Å2": 7.3}], "principal_stiffnesses_against_moving_that_atom_alone_eV_per_Å2": {"As": [21.4, 23.4, 31.3], "Sn in the pure crystal": [18.6, 22.7, 31.2]}}}, "structure": {"host": {"cell_in_Å": {"r²SCAN": {"a": 4.765, "c": 3.207}, "HSE06": {"a": 4.756, "c": 3.194}, "PBEsol": {"a": 4.772, "c": 3.216}}, "sites_in_r²SCAN": [["Sn", "2a", 0.0, 0.0, 0.0], ["O", "4f", 0.3058, 0.3058, 0.0]], "starting_structure": "a measured one from the Crystallography Open Database"}, "the_guest's_place_in_r²SCAN_as_fractions_of_the_cell": [0.0, 0.0, 0.0], "nearby_atoms_in_r²SCAN_in_Å_from_the_guest_with_x_along_a_and_y_in_the_plane_of_a_and_b": [["As", 0.0, 0.0, 0.0], ["O", 0.87, -0.87, 1.42], ["O", -0.87, 0.87, 1.42], ["O", 0.87, -0.87, -1.42], ["O", -0.87, 0.87, -1.42], ["O", 1.34, 1.34, 0.0], ["O", -1.34, -1.34, 0.0], ["Sn", 0.0, 0.0, 3.16], ["Sn", 0.0, 0.0, -3.16]]}, "notes": {"on all the methods": ["These values are for this defect alone, spread at random, with no clusters or precipitates. The higher concentrations may be far more than the crystal can dissolve.", "A charged defect comes with free carriers or with other defects that balance its charge, and their own scattering is left out, as is any heat that carriers conduct. For a shallow dopant, the free carriers can scatter more than the dopant does.", "The charge's pull on the ions is included only within the supercell. In 16 tests in r²SCAN, carrying it on to 11 Å by Coulomb's law typically raised the added resistivity by about 10% (from −4 to +21%), so it's probably a little low here, unless other charges screen that pull. The rates at the lowest frequencies typically rose by half, and at most nearly threefold, while some others fell. In 56 more tests it moved the lowest resonance by over 10% in about a tenth, and at most by a factor of two.", "Spin–orbit coupling is left out.", "In r²SCAN, the added resistivity at 1e20 per cm³ changes by 1.8% without the finest mesh of wavevectors, by relaxation times, and by 8.2% if the second neighbours' own force constants come from the strain alone.", "The pure crystal's own force constants and scattering rates were calculated once beforehand, in 563 core-hours, which the runs below leave out.", "VASP prints its BRMIX warning once in a charged cell's first, rough run, since that starts from neutral atoms' density. That one is harmless."]}, "run_times": ["r²SCAN relaxation in VASP (72 atoms): 543 s on 16 vCPUs (AMD EPYC).", "r²SCAN force constants in VASP (72 atoms): 2,063 s on 16 vCPUs (AMD EPYC).", "the change in the force constants, and the supercell's stability, 4 runs: 1 to 3 s each on 4 vCPUs (AMD EPYC, Intel Xeon).", "r²SCAN relaxation in VASP (192 atoms): 2,534 s on 32 vCPUs (AMD EPYC).", "r²SCAN force constants in VASP, 3 runs (192 atoms): 2,037 to 3,819 s each on 32 vCPUs (AMD EPYC).", "the T-matrix, and the Boltzmann equation in phono3py, 3 runs: 198 to 327 s each on 16 vCPUs (AMD EPYC, Intel Xeon).", "the scattering's phase shifts, for any resonances, 3 runs: 75 to 80 s each on 16 vCPUs (AMD EPYC, Intel Xeon).", "HSE06 relaxation in VASP (72 atoms): 696 s on 32 vCPUs (AMD EPYC).", "HSE06 force constants in VASP, 3 runs (72 atoms): 1,377 to 2,546 s each on 32 vCPUs (AMD EPYC, Intel Xeon).", "PBEsol relaxation in VASP (72 atoms): 146 s on 16 vCPUs (AMD EPYC).", "PBEsol force constants in VASP (72 atoms): 637 s on 16 vCPUs (AMD EPYC)."]}